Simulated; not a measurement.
{"formula": "Ba2MgAu4Al3", "space_group": "P-4m2", "property": "relaxed structure and formation energy", "method": {"name": "r²SCAN", "program": "our DFT code", "known_error": "On alloys and other crystals with few anions or none in our tests, it missed measured formation enthalpies by 0.05 eV per atom and volumes by 1.5% on average. Its competing phases and elements may have used any of our builds. Put on one zero, their energies agreed within 0.13 meV per atom in nine of ten, but about one magnetic run in fifty ended in another state."}, "notes": ["A learned potential took the relaxation's first steps, and DFT finished it. No distortion of lower symmetry was looked for, except any that an order of spins or orbitals brings, so the crystal may be unstable against one.", "The values with spin–orbit coupling rest on a further run, with no atom moved. All the others leave it out. In our tests on six compounds, our DFT code and VASP differed by 0.01 eV per atom on average in the coupling's effect on the formation energy.", "The hull is built from a list of measured and predicted phases of these elements, in the same method. Most of those were relaxed by a learned potential and then loosely by DFT, which in a few left the potential's cell as it was.", "In our tests the cohesive energies of 22 transition metals missed by 0.4 eV per atom on average, and a compound carries its elements' errors in proportion.", "The states at the Fermi level are averaged over about 0.1 eV.", "A label such as Au1 counts that element's sites, in the structure's order.", "The formation energy is relative to bcc Ba, hcp Mg, fcc Au and fcc Al.", "Our list of phases has no other structure of this formula, so none was compared."], "structure": {"cell": {"a": 4.717, "c": 10.461}, "sites": [["Ba", "2g", 0, 0.5, 0.2545], ["Mg", "1a", 0, 0, 0], ["Au", "1c", 0.5, 0.5, 0.5], ["Au", "1d", 0, 0, 0.5], ["Au", "2g", 0, 0.5, 0.8687], ["Al", "1b", 0.5, 0.5, 0], ["Al", "2g", 0, 0.5, 0.6158]], "relaxed_in": "r²SCAN", "before_relaxation": {"source": "a calculated one from the Alexandria database", "space_group": "P-4m2", "cell": {"a": 4.686, "c": 10.857}, "sites": [["Ba", "2g", 0, 0.5, 0.2553], ["Mg", "1a", 0, 0, 0], ["Au", "1c", 0.5, 0.5, 0.5], ["Au", "1d", 0, 0, 0.5], ["Au", "2g", 0, 0.5, 0.866], ["Al", "1b", 0.5, 0.5, 0], ["Al", "2g", 0, 0.5, 0.6166]]}}, "values": {"formation_energy_eV_per_atom": -0.636, "energy_above_hull_meV_per_atom": 43, "cohesive_energy_eV_per_atom": 3.66, "band_gap_eV": 0.0, "states_at_fermi_level_per_eV_per_atom": 0.7, "unenhanced_sommerfeld_coefficient_mJ_per_K2_per_mol_of_atoms": 1.64, "density_g_per_cm3": 8.33, "volume_Å3_per_atom": 23.28, "magnetic_order": "none", "formation_energy_with_spin_orbit_eV_per_atom": -0.657, "band_gap_with_spin_orbit_eV": 0.0, "states_at_fermi_level_with_spin_orbit_per_eV_per_atom": 0.67, "dimensions_of_bonding": 3, "is_polar": false, "nearest_neighbours_Å": {"Au–Al": 2.65, "Mg–Au": 2.73, "Ba–Au": 3.49}, "neighbours": {"Ba": "8 Au (4 at 3.49 and 4 at 3.58 Å), 2 Mg at 3.56 Å and 7 Al (2 at 3.56, 4 at 3.60 and 1 at 3.78 Å)", "Mg": "4 Au at 2.73 Å, 4 Al at 3.34 Å and 4 Ba at 3.56 Å", "Au1 and Au2": "4 Al at 2.65 Å, 4 Au at 3.34 Å and 4 Ba at 3.49 Å", "Au3": "3 Al (1 at 2.65 and 2 at 2.73 Å), 2 Mg at 2.73 Å and 4 Ba at 3.58 Å", "Al1": "4 Au at 2.73 Å, 4 Mg at 3.34 Å and 4 Ba at 3.56 Å [distorted cuboctahedron]", "Al2": "5 Au at 2.65 Å and 5 Ba (4 at 3.60 and 1 at 3.78 Å)"}, "lowest_mixture_of_other_formulas": [{"formula": "BaAu2Al2", "space_group": "C2/c", "share_of_atoms": 0.75, "formation_energy_eV_per_atom": -0.689, "structure_is_by_analogy": true}, {"formula": "BaMg2Au2", "space_group": "I4/mmm", "share_of_atoms": 0.25, "formation_energy_eV_per_atom": -0.65, "structure_is_from": "OQMD"}], "energy_above_that_mixture_meV_per_atom": 43}, "notes_on_the_results": {"notes": ["No lower state came from starting with parallel spins."]}, "run_times": {"relaxation_and_ground_state": ["The learned potential PET-MAD, first guess at the structure, which DFT may not use (10 atoms): 10 s on 4 vCPUs (Intel Xeon).", "Our DFT code, r²SCAN single point, 5 runs (10 atoms): from 13 s (144 k-points, light settings) to 37 s (75 k-points, spin-polarised) on 4 vCPUs (AMD EPYC), summing to 2.0 min.", "Our DFT code, r²SCAN relaxation (10 atoms, 192 k-points, 5 steps): 12 s on 16 vCPUs (AMD EPYC).", "Our DFT code, r²SCAN single point with band energies (10 atoms, 196 k-points, bands at 121 k-points): 12 s on 16 vCPUs (AMD EPYC).", "Our DFT code, r²SCAN single point with density of states (10 atoms, 72 k-points, 576-point k-mesh for the density of states): 24 s on 4 vCPUs (AMD EPYC).", "Our DFT code, r²SCAN+SOC single point with density of states (10 atoms, 72 k-points, 576-point k-mesh for the density of states): 28 s on 16 vCPUs (AMD EPYC).", "Together these used 24 vCPU-minutes."]}}